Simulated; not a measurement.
{"material": "amorphous La₀.₆Al₀.₄O₁.₅ on monolayer MoS₂", "family": "amorphous insulators on monolayer channels", "design": {"channel": "MoS2", "host": "La", "guest": "Al", "share": 0.4, "nitrogen": 0}, "what": "one periodic stack of amorphous La₀.₆Al₀.₄O₁.₅ and monolayer MoS₂, with two interfaces", "formula": "Al18La26Mo12H8O70S24", "method": "A stack is periodic, with one perfect trigonal prismatic sheet of 12 formula units between the two faces of a film of the insulator. The film was melted and quenched alone by the learned potential PET-MAD, with every mass set to 25 u, and four hydrogens on each face, which extra anions balance (two H₂O in an oxide). Restraints kept it within 21 Å, the anions apart, and each hydrogen on an anion near its face. That potential, with D3's dispersion, laid the sheet on the film and set the stack's height. Then r²SCAN+rVV10 relaxed its atoms for up to about eight steps at Γ, and r²SCAN at one other k-point lined up the sheet and the film's middle by the potentials at their atoms. The insulator's edges are medians over 6 cells of the glass alone, which PET-MAD quenched and r²SCAN relaxed. They are from PBE0 with 1/ε∞ of exact exchange, in one snapshot of PET-MAD's zero-point and 300 K vibrations. The sheet is cut from the 2H crystal, as r²SCAN+rVV10 relaxes that. Its edges are the free sheet's in HSE06, each moved as spin–orbit coupling moves r²SCAN's. The code is our DFT code, but for the crystal, the spin–orbit shifts and the glass's ε∞, which are VASP's.", "check_against_measurements": {"summary": "This method failed its check, against 20 barriers for holes by photoemission on MoS₂ and WS₂ of one or more layers. A change of insulator was 1.31 eV off (root mean square), where 0.5 was allowed and predicting no change gives 1.28. The values were 1.0 eV off, and the worst, one each of TiO₂ and ZnO, 2.5 eV. Three changes of channel on silica were 0.95 eV off, against 0.57. Six conduction edges by internal photoemission were from 0.4 eV too low to 1.4 eV too high. These figures are from before hydrogen was tethered to the anions in the melt. The channel's gap, which the barrier for electrons subtracts, is unchecked, as are the density, the permittivity and the bonds.", "properties": {}}, "caveats": ["The barriers rest on the dipoles of the film's faces, which the potential and the assumed amount of hydrogen set, and the standard errors leave that out. The potential feels no long-range field, and nothing keeps a film unpolarised. So a stack's barriers are for the film's middle, between faces whose own can differ by 2 eV. An insulator that is grown on a sheet may meet it quite differently, and its screening of the sheet's gap isn't included.", "A stack has a gap if r²SCAN gives it over 0.3 eV at its one k-point. The others are averaged in, and the mean is unsound if they are the majority.", "By our own rule, a cell is partly crystallised if its cations' strongest Bragg peak is over half a perfect crystal's. Glassy ones have 0.15 to 0.4 of it, and some lie between.", "The hybrid's gaps of these glasses can miss those of real films by about 2 eV either way. Silica's is 9.9 eV against a measured 8.9 (Afanas'ev and Stesmans, 2000).", "The quick quench leaves defects in some films, such as molecules of water, or silicon with under four anions."], "this_stack": {"electron_barrier_ev": 3.818, "hole_barrier_ev": 0.062, "r2scan_gap_at_one_k_point_ev": 1.038}, "mean_of_all_stacks": {"electron_barrier_ev": 3.421, "hole_barrier_ev": 0.458, "percent_with_a_gap": 100.0}, "partly_crystallised": false, "strongest_bragg_peak_of_the_cations": 0.27, "closest_pair_across_without_hydrogen": {"atoms": "S–O", "angstrom": 2.93}, "hydrogens_on_no_anion": 0, "oxygens_with_two_or_more_hydrogens": 0, "quench_ps": 15.6, "structure_from_learned_potential": {"lattice_angstrom": [[11.0, 0.0, 0.0], [-5.5, 9.526, 0.0], [0.0, 0.0, 25.59]], "sites_fractional": [["Mo", 0.1573, 0.6637, 0.0577], ["S", 0.8232, 0.3297, 0.997], ["S", 0.8242, 0.3309, 0.1187], ["Mo", 0.3225, 0.9974, 0.0587], ["S", 0.9903, 0.6645, 0.9969], ["S", 0.9885, 0.664, 0.1168], ["Mo", 0.1578, 0.1631, 0.058], ["S", 0.8235, 0.8305, 0.9964], ["S", 0.8242, 0.8313, 0.1185], ["Mo", 0.3237, 0.4976, 0.0579], ["S", 0.9914, 0.1639, 0.997], ["S", 0.9905, 0.1637, 0.1177], ["Mo", 0.4893, 0.8294, 0.0582], ["S", 0.1573, 0.4973, 0.9967], ["S", 0.1566, 0.498, 0.1186], ["Mo", 0.4891, 0.3308, 0.0588], ["S", 0.1578, 0.9978, 0.997], ["S", 0.1555, 0.9966, 0.1192], ["Mo", 0.6575, 0.6656, 0.0577], ["S", 0.3244, 0.3305, 0.9974], ["S", 0.3226, 0.331, 0.1192], ["Mo", 0.8242, 0.9957, 0.0574], ["S", 0.49, 0.6646, 0.997], ["S", 0.4911, 0.6652, 0.1185], ["Mo", 0.6563, 0.1644, 0.058], ["S", 0.3241, 0.8311, 0.9982], ["S", 0.323, 0.8302, 0.119], ["Mo", 0.8224, 0.4965, 0.0574], ["S", 0.4889, 0.1648, 0.9982], ["S", 0.4904, 0.1645, 0.1195], ["Mo", 0.99, 0.8323, 0.0574], ["S", 0.6553, 0.4968, 0.9975], ["S", 0.6577, 0.4991, 0.1185], ["Mo", 0.9912, 0.3311, 0.0576], ["S", 0.6566, 0.9964, 0.998], ["S", 0.6566, 0.9973, 0.1175], ["Al", 0.4014, 0.1807, 0.3708], ["O", 0.5332, 0.9978, 0.8036], ["Al", 0.7327, 0.5021, 0.6218], ["Al", 0.6028, 0.1501, 0.7623], ["O", 0.7293, 0.6205, 0.8465], ["O", 0.5992, 0.1663, 0.52], ["Al", 0.3035, 0.9614, 0.4297], ["O", 0.917, 0.5168, 0.4642], ["O", 0.6883, 0.1589, 0.6092], ["O", 0.0022, 0.9004, 0.3586], ["La", 0.3228, 0.3815, 0.4498], ["O", 0.8543, 0.9783, 0.5211], ["La", 0.9649, 0.6713, 0.5334], ["La", 0.0007, 0.4875, 0.2762], ["O", 0.9651, 0.0669, 0.2751], ["La", 0.788, 0.8647, 0.3187], ["O", 0.4856, 0.412, 0.5097], ["O", 0.7871, 0.65, 0.3157], ["La", 0.9865, 0.968, 0.4447], ["O", 0.7233, 0.9324, 0.6502], ["La", 0.1486, 0.9115, 0.2922], ["O", 0.0166, 0.2475, 0.8595], ["O", 0.4534, 0.5387, 0.2351], ["La", 0.9875, 0.3645, 0.4329], ["O", 0.8211, 0.7121, 0.4678], ["La", 0.7226, 0.8827, 0.7393], ["O", 0.8655, 0.7776, 0.7264], ["O", 0.5587, 0.7306, 0.4834], ["O", 0.1358, 0.0232, 0.6978], ["O", 0.4298, 0.1563, 0.857], ["O", 0.5162, 0.8973, 0.5521], ["La", 0.3132, 0.7474, 0.6371], ["La", 0.6975, 0.5255, 0.7446], ["O", 0.6613, 0.8669, 0.2404], ["La", 0.3267, 0.6862, 0.5062], ["La", 0.9737, 0.7314, 0.8527], ["O", 0.101, 0.7246, 0.2316], ["Al", 0.6666, 0.7015, 0.4421], ["Al", 0.3806, 0.2086, 0.7999], ["O", 0.582, 0.2815, 0.357], ["O", 0.7662, 0.4303, 0.5639], ["O", 0.3162, 0.9988, 0.3586], ["O", 0.1225, 0.8701, 0.7888], ["Al", 0.7614, 0.2726, 0.5556], ["O", 0.9492, 0.0657, 0.7715], ["O", 0.9822, 0.9649, 0.874], ["La", 0.3512, 0.5147, 0.7672], ["O", 0.1212, 0.7058, 0.3359], ["O", 0.2593, 0.2803, 0.6013], ["O", 0.3901, 0.0173, 0.6166], ["O", 0.4041, 0.8777, 0.4377], ["O", 0.0834, 0.2065, 0.4562], ["O", 0.203, 0.1695, 0.8005], ["O", 0.4815, 0.3921, 0.8006], ["O", 0.3831, 0.1516, 0.4399], ["La", 0.9674, 0.3983, 0.8185], ["O", 0.3356, 0.8719, 0.8791], ["Al", 0.0497, 0.8492, 0.7246], ["O", 0.2951, 0.1475, 0.2527], ["O", 0.5887, 0.6612, 0.7666], ["O", 0.7019, 0.1139, 0.7187], ["O", 0.0414, 0.4446, 0.7229], ["O", 0.2239, 0.5876, 0.8144], ["O", 0.1324, 0.8616, 0.4559], ["O", 0.2229, 0.4316, 0.5263], ["O", 0.7955, 0.6698, 0.5939], ["O", 0.2385, 0.5451, 0.4289], ["O", 0.8471, 0.5101, 0.671], ["La", 0.6476, 0.3796, 0.8754], ["O", 0.9361, 0.5876, 0.7746], ["La", 0.6249, 0.3691, 0.4713], ["O", 0.1905, 0.303, 0.7121], ["O", 0.1735, 0.7043, 0.5625], ["La", 0.6742, 0.784, 0.5756], ["Al", 0.9907, 0.5694, 0.7113], ["La", 0.8179, 0.1166, 0.2251], ["O", 0.6399, 0.1439, 0.9004], ["Al", 0.5245, 0.0486, 0.5748], ["Al", 0.4865, 0.0356, 0.8646], ["La", 0.3679, 0.1946, 0.6554], ["O", 0.8799, 0.4313, 0.359], ["O", 0.4433, 0.1524, 0.7447], ["Al", 0.7673, 0.1095, 0.6577], ["Al", 0.7314, 0.261, 0.3491], ["O", 0.8874, 0.2659, 0.5182], ["La", 0.1748, 0.283, 0.2776], ["O", 0.0284, 0.3275, 0.2281], ["O", 0.9478, 0.2151, 0.6447], ["O", 0.7058, 0.3095, 0.7966], ["La", 0.3176, 0.6898, 0.3577], ["O", 0.1589, 0.4562, 0.3238], ["La", 0.2958, 0.8044, 0.7799], ["La", 0.9325, 0.6566, 0.3892], ["O", 0.8869, 0.5007, 0.88], ["Al", 0.0363, 0.116, 0.8341], ["Al", 0.0868, 0.358, 0.6768], ["Al", 0.1106, 0.1344, 0.7386], ["Al", 0.5017, 0.7177, 0.2536], ["Al", 0.3037, 0.456, 0.5886], ["O", 0.5743, 0.4203, 0.6577], ["O", 0.1929, 0.4848, 0.6322], ["La", 0.6544, 0.9911, 0.4662], ["O", 0.5827, 0.5375, 0.4089], ["O", 0.5207, 0.6844, 0.3206], ["O", 0.4363, 0.6322, 0.5894], ["O", 0.1232, 0.7455, 0.6961], ["La", 0.5603, 0.4843, 0.3192], ["La", 0.0328, 0.1956, 0.5563], ["O", 0.7635, 0.2302, 0.2848], ["O", 0.334, 0.2904, 0.3538], ["O", 0.3543, 0.7395, 0.2585], ["O", 0.3917, 0.725, 0.7184], ["O", 0.7531, 0.1699, 0.4022], ["O", 0.7455, 0.87, 0.4086], ["H", 0.3324, 0.1486, 0.2185], ["H", 0.2887, 0.7429, 0.2341], ["H", 0.078, 0.7272, 0.1954], ["H", 0.4548, 0.5154, 0.199], ["H", 0.952, 0.975, 0.9082], ["H", 0.7152, 0.1258, 0.9068], ["H", 0.6653, 0.6471, 0.8305], ["H", 0.3358, 0.8014, 0.9011]]}, "structure_after_r2scan": {"lattice_angstrom": [[11.0, 0.0, 0.0], [-5.5, 9.526, 0.0], [0.0, 0.0, 25.59]], "sites_fractional": [["Mo", 0.1352, 0.6532, 0.0565], ["S", 0.8029, 0.3211, 0.9955], ["S", 0.8035, 0.3214, 0.1177], ["Mo", 0.302, 0.987, 0.0569], ["S", 0.9692, 0.6543, 0.9949], ["S", 0.9674, 0.6537, 0.1164], ["Mo", 0.1363, 0.1538, 0.0562], ["S", 0.8021, 0.8211, 0.9949], ["S", 0.8024, 0.8206, 0.1175], ["Mo", 0.3014, 0.4873, 0.0561], ["S", 0.9693, 0.154, 0.9951], ["S", 0.9703, 0.1543, 0.1166], ["Mo", 0.4683, 0.8206, 0.057], ["S", 0.1354, 0.4875, 0.9947], ["S", 0.1356, 0.4874, 0.1177], ["Mo", 0.4682, 0.3205, 0.0565], ["S", 0.1369, 0.9875, 0.995], ["S", 0.135, 0.9868, 0.1176], ["Mo", 0.6357, 0.6548, 0.0561], ["S", 0.3021, 0.3206, 0.995], ["S", 0.3018, 0.3209, 0.1176], ["Mo", 0.8023, 0.987, 0.0564], ["S", 0.4683, 0.6549, 0.9952], ["S", 0.4688, 0.6542, 0.117], ["Mo", 0.6362, 0.1547, 0.0565], ["S", 0.3013, 0.8198, 0.9965], ["S", 0.3015, 0.82, 0.118], ["Mo", 0.8022, 0.4872, 0.0561], ["S", 0.469, 0.1536, 0.9957], ["S", 0.469, 0.1544, 0.1178], ["Mo", 0.969, 0.8214, 0.056], ["S", 0.6351, 0.4873, 0.9953], ["S", 0.6355, 0.4878, 0.1173], ["Mo", 0.9699, 0.3216, 0.0563], ["S", 0.6349, 0.9867, 0.996], ["S", 0.6357, 0.988, 0.1175], ["Al", 0.4093, 0.1858, 0.3718], ["O", 0.5492, 0.0016, 0.8057], ["Al", 0.7424, 0.5037, 0.6223], ["Al", 0.6082, 0.1503, 0.7628], ["O", 0.7184, 0.6216, 0.8475], ["O", 0.6026, 0.1692, 0.5206], ["Al", 0.3127, 0.9662, 0.4305], ["O", 0.9289, 0.5215, 0.4655], ["O", 0.6941, 0.159, 0.609], ["O", 0.0129, 0.9046, 0.3572], ["La", 0.3317, 0.3832, 0.4522], ["O", 0.8636, 0.9791, 0.5218], ["La", 0.9749, 0.6769, 0.5345], ["La", 0.0083, 0.4941, 0.2774], ["O", 0.9661, 0.0772, 0.2757], ["La", 0.7991, 0.8667, 0.3189], ["O", 0.4994, 0.4195, 0.5107], ["O", 0.7944, 0.6499, 0.3149], ["La", 0.9967, 0.972, 0.4454], ["O", 0.7295, 0.9334, 0.6515], ["La", 0.1623, 0.9138, 0.2929], ["O", 0.0106, 0.2446, 0.8639], ["O", 0.4572, 0.5446, 0.2353], ["La", 0.9961, 0.3678, 0.4341], ["O", 0.8279, 0.7127, 0.4681], ["La", 0.7204, 0.8821, 0.7403], ["O", 0.8735, 0.7795, 0.7347], ["O", 0.5698, 0.7376, 0.4846], ["O", 0.1367, 0.023, 0.6987], ["O", 0.4304, 0.1491, 0.8586], ["O", 0.5221, 0.8999, 0.5537], ["La", 0.3227, 0.753, 0.6379], ["La", 0.6996, 0.5215, 0.7432], ["O", 0.6704, 0.8686, 0.2367], ["La", 0.3356, 0.6905, 0.5062], ["La", 0.9633, 0.7361, 0.8471], ["O", 0.1082, 0.7259, 0.229], ["Al", 0.6754, 0.7068, 0.4429], ["Al", 0.3781, 0.2006, 0.8015], ["O", 0.5908, 0.2898, 0.3593], ["O", 0.7769, 0.4334, 0.5645], ["O", 0.3296, 0.004, 0.3591], ["O", 0.1332, 0.877, 0.7898], ["Al", 0.7663, 0.2732, 0.5559], ["O", 0.9502, 0.0718, 0.7722], ["O", 0.9766, 0.9661, 0.875], ["La", 0.3533, 0.5172, 0.767], ["O", 0.1303, 0.7089, 0.3357], ["O", 0.2648, 0.2842, 0.6021], ["O", 0.3945, 0.0209, 0.6171], ["O", 0.4132, 0.8822, 0.4378], ["O", 0.0903, 0.2082, 0.4576], ["O", 0.2016, 0.167, 0.8026], ["O", 0.4818, 0.3844, 0.8016], ["O", 0.3861, 0.1557, 0.4405], ["La", 0.9786, 0.4093, 0.8223], ["O", 0.3599, 0.8748, 0.8848], ["Al", 0.0565, 0.8513, 0.7261], ["O", 0.2882, 0.1425, 0.2461], ["O", 0.5901, 0.6561, 0.7659], ["O", 0.7033, 0.1139, 0.718], ["O", 0.05, 0.4457, 0.7263], ["O", 0.2318, 0.5937, 0.8177], ["O", 0.1405, 0.8636, 0.4557], ["O", 0.2264, 0.4349, 0.5275], ["O", 0.8046, 0.6726, 0.5959], ["O", 0.2486, 0.5458, 0.4279], ["O", 0.8554, 0.5111, 0.6722], ["La", 0.6466, 0.3833, 0.8723], ["O", 0.9408, 0.5869, 0.7758], ["La", 0.6381, 0.3762, 0.4718], ["O", 0.1964, 0.3028, 0.7133], ["O", 0.1828, 0.7083, 0.5638], ["La", 0.681, 0.7852, 0.5755], ["Al", 0.9984, 0.5697, 0.7128], ["La", 0.8194, 0.1217, 0.227], ["O", 0.6527, 0.1506, 0.9028], ["Al", 0.5288, 0.0512, 0.5753], ["Al", 0.5011, 0.0395, 0.8661], ["La", 0.3709, 0.1965, 0.6558], ["O", 0.8902, 0.4356, 0.3598], ["O", 0.4439, 0.1448, 0.7471], ["Al", 0.7732, 0.1109, 0.6579], ["Al", 0.739, 0.2678, 0.3503], ["O", 0.8856, 0.2591, 0.5169], ["La", 0.18, 0.2867, 0.2764], ["O", 0.031, 0.3314, 0.2242], ["O", 0.9537, 0.2188, 0.6455], ["O", 0.7107, 0.3105, 0.797], ["La", 0.3288, 0.697, 0.3591], ["O", 0.1729, 0.4652, 0.3199], ["La", 0.3057, 0.8122, 0.7818], ["La", 0.9402, 0.6603, 0.3907], ["O", 0.8883, 0.5091, 0.8823], ["Al", 0.035, 0.1189, 0.835], ["Al", 0.0924, 0.3592, 0.6785], ["Al", 0.1116, 0.1342, 0.7398], ["Al", 0.5102, 0.7252, 0.2542], ["Al", 0.3073, 0.4599, 0.5901], ["O", 0.5834, 0.421, 0.6583], ["O", 0.201, 0.4893, 0.6355], ["La", 0.6663, 0.9989, 0.4678], ["O", 0.5887, 0.5437, 0.4094], ["O", 0.5327, 0.6959, 0.3206], ["O", 0.4411, 0.6355, 0.5903], ["O", 0.1292, 0.747, 0.6983], ["La", 0.5657, 0.4906, 0.3212], ["La", 0.0375, 0.1973, 0.5564], ["O", 0.766, 0.2384, 0.2849], ["O", 0.339, 0.291, 0.3522], ["O", 0.3686, 0.7563, 0.2579], ["O", 0.4001, 0.7313, 0.7219], ["O", 0.759, 0.1751, 0.4027], ["O", 0.7563, 0.8735, 0.4085], ["H", 0.3501, 0.1554, 0.2174], ["H", 0.2932, 0.7449, 0.2351], ["H", 0.0756, 0.7263, 0.1941], ["H", 0.4669, 0.5235, 0.1996], ["H", 0.9263, 0.9713, 0.9049], ["H", 0.738, 0.1479, 0.8971], ["H", 0.6561, 0.6411, 0.8256], ["H", 0.3656, 0.7928, 0.8934]]}, "definitions": "The barrier for holes is the channel's valence edge less the insulator's, and that for electrons is the insulator's conduction edge less the channel's. By our own rule, the glass's valence edge passes over one filled level for every 20 anions, which in oxides usually puts it 0.2 to 0.7 eV under the highest, and with nitrogen can put it further. Its conduction edge passes over up to as many empty levels that are spread over fewer than ten atoms.", "run_times": ["r²SCAN and HSE06 on the channel in our DFT code, 2 runs (3 to 12 atoms): 8 to 30 s each on 16 vCPUs (AMD EPYC, Intel Xeon).", "melt, quench and vibrations of the glass with PET-MAD, 6 runs (100 atoms): 806 to 864 s each on 4 vCPUs (Intel Xeon).", "r²SCAN relaxation of the glass in our DFT code, 6 runs (100 atoms): 93 to 363 s each on 16 vCPUs (AMD EPYC, Intel Xeon).", "levels of the glass in our DFT code, once with HSE06 and twice with dielectric-dependent PBE0, 6 runs (100 atoms): 216 to 385 s each on 16 vCPUs (AMD EPYC).", "melt and quench of the film with PET-MAD, 16 runs (122 atoms): 1,519 to 2,433 s each on 4 vCPUs (AMD EPYC).", "relaxation of the sheet on the film with PET-MAD and D3, 16 runs (158 atoms): 473 to 673 s each on 4 vCPUs (AMD EPYC).", "r²SCAN+rVV10 relaxation of the stack in our DFT code, 16 runs (158 atoms): 81 to 330 s each on 16 vCPUs (AMD EPYC, Intel Xeon)."]}